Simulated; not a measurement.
{"formula": "Ti2InSb3", "space_group": "P-4m2", "property": "magnetic moments under pressure", "method": {"name": "r²SCAN, from cells of slightly less and more volume with the shape and atoms relaxed, at 0 K", "program": "dft", "known_error": "In our tests of r²SCAN on three strongly magnetic metals, the net moment's fall with pressure was within 12% of the measured one in two of them, but three times too small in YFe₂, and in 29 crystals whose d ln m/d ln V was 1 or more, another meta-GGA found no magnetic order in half, and typically differed by a factor of two in the rest."}, "notes": ["The values leave out spin–orbit coupling."], "caution": "The crystal's structure or ground state is in some doubt; see the notes after the results.", "structure": {"cell": {"a": 3.969, "c": 8.361}, "sites": [["Ti", "2g", 0, 0.5, 0.2679], ["In", "1a", 0, 0, 0], ["Sb", "1b", 0.5, 0.5, 0], ["Sb", "2g", 0, 0.5, 0.6184]], "relaxed_in": "r²SCAN", "starting_structure": "a guess, made by putting other elements into a structure that a learned potential had relaxed, and scaling its cell"}, "values": {"log_moment_slope_with_log_volume": 4.51, "hydrostatic_bulk_modulus_GPa": 86.5}, "ground_state": {"method": "r²SCAN", "program": "dft", "energy_above_hull_meV_per_atom": 164, "magnetic_order": "antiferromagnetic"}, "notes_on_the_results": {"notes": ["With 2% less and more volume (steps of 0.02 in ln V), and the shape and atoms relaxed, in the same magnetic order, the pressure changes by +1.81 and −1.65 GPa, which is a bulk modulus of 86.5 GPa. Each 1% of volume changes a by 0.34% and c by 0.31%.", "The integral of the spin density's size, which is 0.18 μB per atom, changes by −9.03% when squeezed and by +8.99% when stretched, so d ln m/d ln V is 4.51.", "The remaining notes are on the crystal's structure and ground state.", "Only some starts reach its moments, and DFT often gives such a metal moments that the real one lacks, so this one's may not be real."]}, "run_times": {"this_property": ["r²SCAN relaxation in a fixed cell, 6 runs (12 atoms, 350 k-points, spin-polarised): from 32 s to 53 s (both of those: 2 steps) on 16 vCPUs, summing to 4.2 min."]}}